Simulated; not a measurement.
{"formula": "La3RuCu", "space_group": "C2/m", "property": "orbital make-up of the electronic states", "method": {"name": "r²SCAN, with Löwdin's projections of the states", "program": "our DFT code", "known_error": "In our tests on 61 crystals, our DFT code and VASP agreed within 0.05 eV on a centre and 1 point on a share nine times in ten, but another choice of orbitals often changes a share by 10 to 60% of itself, and typically moves a centre by 0.1 eV, or by 0.3 for an early metal's d and 0.7 for a metal's p."}, "notes": ["Our DFT code projects the states on free atoms' orbitals, made orthogonal by Löwdin's method, and our own script averages over energy, so counts and shares are approximate.", "A shell's centre is the mean energy of the middle 80% of its filled states, over all its element's atoms, and its marks are the means around their 10% and 90% points. Its count includes its share of the bonds, so a formally empty shell has one too.", "Energies are from the Fermi level, and states are counted down to −12 eV, or −17 for La 5d. A shell may have gaps between its marks, so its centre is a mean and needn't be a level. Weight in a distant band can pull a mark far out, and the centre too.", "Densities of states are of both spins, and are converged to about 5%, except beside narrow peaks and in dips. Those at the Fermi level are averaged over about 0.1 eV, so beside a steep edge they take in its tail.", "The rest of the states lies in shells that aren't named, such as most elements' outer s, or in no orbital, as between the atoms. Most metals' empty p shells aren't projected on, so their neighbours' counts and shares take in part of that weight.", "The d shell of La is wide enough to take in part of the neighbours' states, so its weight in the filled states and at the Fermi level can be too high.", "The f shell of La is empty in the free atom, so its count is mixed in from other states, and its weight in the filled states and at the Fermi level depends much on the projection."], "structure": {"cell": {"a": 10.761, "b": 6.608, "c": 8.533, "beta": 117.81}, "sites": [["La", "4i", 0.0432, 0, 0.2811], ["La", "4i", 0.3034, 0, 0.1336], ["La", "4i", 0.3218, 0, 0.7074], ["Ru", "4g", 0, 0.2577, 0], ["Cu", "4h", 0, 0.319, 0.5]], "relaxed_in": "r²SCAN", "starting_structure": "a calculated one from the Alexandria database"}, "values": {"filled_shells": {"La 5d": {"electrons_per_atom": 2.3, "centre_eV": -1.64, "lower_mark_eV": -3.3, "upper_mark_eV": -0.2}, "La 4f": {"electrons_per_atom": 0.2, "centre_eV": -1.57, "lower_mark_eV": -3.0, "upper_mark_eV": -0.3}, "Ru 4d": {"electrons_per_atom": 7.3, "centre_eV": -2.02, "lower_mark_eV": -2.9, "upper_mark_eV": -1.1}, "Cu 3d": {"electrons_per_atom": 9.7, "centre_eV": -3.07, "lower_mark_eV": -3.5, "upper_mark_eV": -2.5}}, "states_at_the_fermi_level_per_eV_per_atom": 0.67, "mean_states_per_eV_per_atom_in_ranges_from_the_fermi_level": {"−1.5 to 0 eV": 0.82, "−0.3 to 0 eV": 0.84, "0 to 0.3 eV": 0.71, "0 to 1.5 eV": 1.06}, "shares_at_the_fermi_level_percent": {"La 5d": 68, "Ru 4d": 9, "La 4f": 5, "Cu 3d": 2, "the rest": 16}, "states_at_the_fermi_level_per_eV_per_atom_of_its_element": {"La 5d": 0.76, "La 4f": 0.061, "Ru 4d": 0.29, "Cu 3d": 0.071}}, "ground_state": {"method": "r²SCAN", "program": "our DFT code", "energy_above_hull_meV_per_atom": 70, "magnetic_order": "none"}, "notes_on_the_results": {"notes": ["Within 1.5 eV of the Fermi level the density of states, per eV and atom and averaged over about 0.1 eV, is highest (1.41) at the upper end of that range. Within 1.5 eV of the Fermi level it is lowest (0.60) at −1.05 eV."]}, "run_times": {"this_property": ["Our DFT code, r²SCAN single point with density of states (10 atoms, 7×7×7 k-mesh, 13×13×13 k-mesh for the density of states): 72 s on 16 vCPUs (AMD EPYC)."]}}